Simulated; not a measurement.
{"formula": "LuBiO3", "space_group": "Pnma", "property": "Seebeck coefficient against doping and temperature", "of": {"carriers": "holes"}, "method": {"name": "Boltzmann equation at a constant relaxation time, on r²SCAN's bands with spin–orbit coupling", "program": "The DFT code and BoltzTraP2 26.3.1", "known_error": "In our only tests with gaps over 1 eV in r²SCAN, on three oxides and TiCoSb, whose gaps reach 2.2 eV, it fell short of all 14 measured coefficients, typically by a third. Our checks add no k-points between the lines that a note describes, so a value can occasionally be off by several times what they show, above all where many bands cross near an edge, as in a supercell."}, "notes": ["Each mass is that of one parabolic band with as many holes and the same conductivity or Seebeck coefficient.", "The values without an axis are for grains of all orientations side by side.", "While one sign of carrier conducts, the coefficient depends on how the relaxation time changes with energy, and not on its length. The second set of values has scattering in proportion to the density of states, which in doped crystals missed measurements by more, nearly always falling short, and sometimes had the wrong sign.", "Doping only moves the Fermi level in the static crystal's bands, which is crude at 10²¹ per cm³. Phonon drag and polarons are left out, and whether the crystal can be so doped or so heated isn't calculated.", "The remaining notes are on the crystal's structure and ground state.", "With spin–orbit coupling a gap in r²SCAN is usually too narrow, so it needn't be nearer the real one than the gap without."], "values": {"net_doping_per_cm3": [1e+18, 1e+19, 1e+20, 1e+21], "seebeck_coefficient_microvolt_per_K": {"300 K": [566, 369, 186, 74], "600 K": [681, 484, 291, 134], "900 K": [748, 550, 354, 175]}, "seebeck_coefficient_with_scattering_by_density_of_states_microvolt_per_K": {"300 K": [506, 309, 127, 15], "600 K": [599, 401, 208, 50], "900 K": [662, 463, 268, 91]}, "seebeck_coefficient_by_axis_microvolt_per_K": {"a": {"300 K": [565, 368, 187, 91], "600 K": [697, 500, 309, 155], "900 K": [768, 570, 374, 193]}, "b": {"300 K": [579, 382, 200, 85], "600 K": [699, 501, 308, 143], "900 K": [759, 561, 364, 179]}, "c": {"300 K": [559, 362, 176, 48], "600 K": [654, 456, 262, 99], "900 K": [717, 519, 323, 146]}}, "conductivity_over_relaxation_time_1e18_per_ohm_m_s": {"300 K": [0.015, 0.15, 1.5, 12], "600 K": [0.013, 0.13, 1.2, 10], "900 K": [0.01, 0.1, 0.99, 8.6]}, "conductivity_over_relaxation_time_by_axis_1e18_per_ohm_m_s": {"a": {"300 K": [0.013, 0.13, 1.2, 11], "600 K": [0.011, 0.11, 1.1, 10], "900 K": [0.0096, 0.096, 0.95, 8.8]}, "b": {"300 K": [0.013, 0.13, 1.3, 13], "600 K": [0.013, 0.13, 1.2, 12], "900 K": [0.011, 0.11, 1.1, 9.6]}, "c": {"300 K": [0.02, 0.2, 1.9, 11], "600 K": [0.014, 0.14, 1.4, 9.3], "900 K": [0.0099, 0.099, 0.95, 7.3]}}, "fermi_level_below_the_valence_band_top_eV": {"300 K": [-0.1, -0.04, 0.03, 0.16], "600 K": [-0.28, -0.16, -0.03, 0.13], "900 K": [-0.48, -0.3, -0.12, 0.09]}, "conductivity_mass_in_electron_masses": {"300 K": [1.8, 1.8, 1.9, 2.4], "600 K": [2.2, 2.2, 2.3, 2.7], "900 K": [2.8, 2.8, 2.9, 3.3]}, "seebeck_mass_in_electron_masses": {"300 K": [1.8, 1.8, 1.8, 2.6], "600 K": [2.1, 2.1, 2.2, 2.6], "900 K": [2.4, 2.4, 2.4, 2.6]}, "highest_power_factor_over_relaxation_time_1e10_W_per_m_K2_s": {"300 K": 6.5, "600 K": 18, "900 K": 26}, "doping_at_that_power_factor_per_cm3": {"300 K": 1e+21, "600 K": 1e+21, "900 K": 1e+21}, "seebeck_coefficient_at_that_power_factor_microvolt_per_K": {"300 K": 74, "600 K": 134, "900 K": 175}, "with_a_coefficient_of_at_least_100_microvolt_per_K": {"highest_power_factor_over_relaxation_time_1e10_W_per_m_K2_s": {"300 K": 5.9}, "doping_at_that_power_factor_per_cm3": {"300 K": 4e+20}, "seebeck_coefficient_at_that_power_factor_microvolt_per_K": {"300 K": 101}}, "gap_of_these_bands_eV": 2.88}, "structure": {"cell": {"a": 6.122, "b": 8.282, "c": 5.683}, "sites": [["Lu", "4a", 0, 0, 0], ["Bi", "4c", 0.0333, 0.25, 0.4878], ["O", "4c", 0.4538, 0.25, 0.639], ["O", "8d", 0.1828, 0.5635, 0.669]], "relaxed_in": "r²SCAN", "starting_structure": "a calculated one from the Open Quantum Materials Database"}, "ground_state": {"method": "r²SCAN", "program": "dft", "energy_above_hull_meV_per_atom": 36, "magnetic_order": "none"}, "notes_on_the_results": {"notes": ["The bands have a gap of 2.88 eV, against a gap of 3.34 eV without spin–orbit coupling.", "Within 0.3 eV of their top, the valence bands have maxima at Γ (one valley), at the zone-boundary point k = (0.5, 0, 0.5) (one valley, 0.25 eV lower) and at Γ (one valley, 0.29 eV lower). Here k is in the reciprocal axes of the conventional cell. Valleys with a barrier of under 15 meV between them count as one. Where two bands cross, the interpolation can make the crossing look like a valley.", "The sums count the calculated bands' states within 1.2 eV of the band edges, with BoltzTraP2's limit on the Fermi function's argument (fd._FD_XMAX) set to 60. For the second set, our script finds the mean squared velocity at each energy in bins of 0.005 meV, on up to eight randomly shifted k-meshes.", "BoltzTraP2 interpolated the bands from 378 k-points that symmetry leaves distinct, and misses further points near the edges by about 2 meV. The crystal's lattice planes lie up to 8.3 Å apart, so each k-point near a band edge was put on a line of 16 across the zone, at right angles to those planes. As a check, the sums were repeated with lines of half as many, and with a Fourier series that is smoother from one line to the next, each time with other random shifts. That changes the given tables of Seebeck coefficients and conductivities by 3% or less, with a coefficient's size taken as at least 86 μV/K and at most 500.", "The highest power factor is sought among the dopings of 10¹⁷ to 10²¹ per cm³ that give the coefficient the carriers' own sign, and leave the Fermi level within 0.5 eV of the gap. At 300, 600 and 900 K it is still rising at one of those limits. At 300 K its coefficient is under 100 μV/K in size, so the carriers' own conduction of heat would leave a poor thermoelectric.", "The remaining notes are on the crystal's structure and ground state.", "Without spin–orbit coupling, a wide gap in r²SCAN of an oxide of Bi is typically within about 10% of the measured edge of absorption."]}, "run_times": {"this_property": ["r²SCAN+SOC single point with band energies, 2 runs (20 atoms, 36 k-points): 29 s (bands at 36 k-points) and 49 s (bands at 126 k-points) on 16 vCPUs (AMD EPYC).", "r²SCAN+SOC single point with band energies, 2 runs (20 atoms, 36 k-points, bands at 125 k-points): 3.4 to 4.2 min each on 16 vCPUs (Intel Xeon).", "BoltzTraP2, band interpolation and Boltzmann transport, 3 runs (20 atoms, 14 bands): from 16 s (194 irreducible k-points) to 19 s (378 irreducible k-points) on 4 vCPUs (AMD EPYC), summing to 52 s.", "BoltzTraP2, band interpolation and search for valleys (20 atoms, 14 bands, 134 irreducible k-points): 2 s on 4 vCPUs (AMD EPYC).", "Together these used 2.4 vCPU-hours."]}}